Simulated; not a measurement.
{"formula": "Ba2Pd3Sn4Ge", "space_group": "P-4m2", "property": "Mössbauer parameters", "of": {"nucleus": "119Sn"}, "method": {"name": "r²SCAN", "program": "dft", "known_error": "In our tests its isomer shifts missed 27 measured ones by 0.12 mm/s on average, and its splittings were typically a quarter off, and too large for tin(II)."}, "notes": ["The parameters are for atoms at rest. Velocities are for the γ ray of 23.87 keV. The splitting has the sign of eQVzz, for the excited level's tabulated quadrupole moment Q of −132 mb (Stone, IAEA, INDC(NDS)-0833, 2021). A site's number counts its element's sites in the structure's order.", "The isomer shift is against CaSnO₃ or SnO₂, from the density at the nucleus by a straight line that is fitted to the measured shifts of 27 sites. How well it ranks similar crystals hasn't been tested.", "Spin–orbit coupling is left out, which can move the gradients at and beside Sn. In our tests it moved some heavy elements' by next to nothing, and Bi's in Bi₂Se₃ by over half."], "values": {"sites": {"Sn1": {"isomer_shift_mm_per_s": 1.98, "quadrupole_splitting_mm_per_s": 1.26, "Vzz_1e21_V_per_m2": -15.2, "asymmetry": 0, "Vzz_axis": "along c"}, "Sn2": {"isomer_shift_mm_per_s": 1.99, "quadrupole_splitting_mm_per_s": 1.02, "Vzz_1e21_V_per_m2": -12.3, "asymmetry": 0, "Vzz_axis": "along c"}, "Sn3": {"isomer_shift_mm_per_s": 2.08, "quadrupole_splitting_mm_per_s": -1.07, "Vzz_1e21_V_per_m2": 12.5, "asymmetry": 0.39, "Vzz_axis": "at right angles to c"}}, "mean_isomer_shift_mm_per_s": 2.03}, "structure": {"cell": {"a": 4.769, "c": 10.984}, "sites": [["Ba", "2g", 0, 0.5, 0.2467], ["Pd", "1a", 0, 0, 0], ["Pd", "2g", 0, 0.5, 0.6226], ["Sn", "1c", 0.5, 0.5, 0.5], ["Sn", "1d", 0, 0, 0.5], ["Sn", "2g", 0, 0.5, 0.8683], ["Ge", "1b", 0.5, 0.5, 0]], "relaxed_in": "r²SCAN", "starting_structure": "a calculated one from the Alexandria database"}, "ground_state": {"method": "r²SCAN", "program": "dft", "energy_above_hull_meV_per_atom": 43, "magnetic_order": "none"}, "notes_on_the_results": {"notes": ["By Löwdin's projections, Sn1's valence shell holds 1.41 s and 2.66 p electrons, of which the p orbital along the axis of Vzz holds 1.03 electrons, and the two across it 0.82 each on average; Sn2's valence shell holds 1.42 s and 2.65 p electrons, of which the p orbital along the axis of Vzz holds 0.99 electrons, and the two across it 0.83 each on average; Sn3's valence shell holds 1.38 s and 2.62 p electrons, of which the p orbital along the axis of Vzz holds 0.75 electrons, and the two across it 0.93 each on average. These counts move charge from anions to cations, so they compare only between sites with like neighbours, and to about 0.03 electron. In our tests such counts followed large changes of a gradient, but not always those of about 10%. In a few test crystals an s electron was worth about +3.6 mm/s of shift, and a p electron −0.4."]}, "run_times": {"this_property": ["r²SCAN single point with electric field gradients, 2 runs (10 atoms): 19 s (768 k-points) and 32 s (1,620 k-points) on 16 vCPUs (AMD EPYC).", "r²SCAN single point (10 atoms, 384 k-points): 45 s on 4 vCPUs (AMD EPYC).", "Together these used 17 vCPU-minutes."]}}